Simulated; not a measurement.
{"material": "amorphous TiO₂", "defect": "In in place of Ti", "method": "These results are calculated by density functional theory, in the hybrid HSE06 unless a key names another functional. The film is modelled by 6 periodic cells, with no surface, which were chosen from 8 for a low energy and a wide gap. First the learned potential PET-MAD-S 1.6 quenched them from the melt at about 50 K/ps, with springs to keep hot anions from pairing. r²SCAN then aged each by keeping whichever of over 100 local disturbances lowered it, and r²SCAN+rVV10 relaxed it to zero stress. Plain r²SCAN then relaxed its atoms once more. Each site is a random Ti atom of a cell. The film only relaxes about the defect, and isn't melted or annealed with it, so an impurity that was there during growth may be bonded otherwise. Our plane-wave PAW DFT code relaxed each charge at fixed volume and spin, first in r²SCAN (500 eV) from distorted starts and from the neighbouring charges' structures, and then in HSE06 (450 eV) from the best of those, at Γ. Spin–orbit coupling and zero-point motion are left out. Charged cells have Kumagai and Oba's correction, and vertical levels that of Gake et al., both in our own code, with the film's dielectric constants from perturbation theory in r²SCAN, at Γ in one to three of its cells.", "known_error": "In our tests, mostly on vacancies, H and main-group guests in oxides and nitrides, a site's thermodynamic level in HSE06 moved by 0.05 eV in VASP at the same structures (root mean square), by 0.2 in a cell four times as large, and by 0.2 with 60% more starts, which moved a mean of six sites by 0.1. Most hardly moved, and a few by 1 eV or more. Those starts moved HSE06's vertical levels by 0.4 eV, and formation energies in both HSE06 and r²SCAN by 0.2, apart from two sites in Si₃N₄. Where we compared them, HSE06's gaps of such cells lay from about 1.5 eV under measured ones (SiO₂ and AlN) to about 1 over (Nb₂O₅), so whether a level near an edge is in a real film's gap isn't settled.", "check_against_measurements": "In HSE06, eleven vertical levels in amorphous oxides were 0.9 eV from measured absorption, photoemission and detrapping energies (root mean square), which misses our bar of 0.6, though an absorption also has the attraction that these leave out. The error in a change was 1.2 eV, against 2.1 for predicting none. HSE06's thermodynamic levels in two silicate glasses failed against redox potentials in melts: under 80% of pairs were in order, and changes were worse than predicting none. A melt compensates each charge and these cells don't, and the errors follow the defect's charge, by about 1 eV for each unit.", "definitions": "A level is the Fermi level at which two relaxed charges are equal in energy, whatever barrier lies between them. A vertical level keeps the atoms of its first charge, and has no attraction between electron and hole. Each method's edges are its own highest filled and lowest empty levels of the same cell with nothing added. They can be tail states, and they and the film's own traps can lie on the miscoordinated atoms that a fast quench leaves. U is the level at which a charge gains an electron less that at which it loses one. It is given only at sites where every carrier is on or beside the defect, and the spin on the In changes in both steps with no bond between anions made or broken, so its mean needn't be the difference of the mean levels. A carrier counts as spread if under about half of it lies in a sphere of 15 atoms' volume. So small a cell can't hold a shallow, hydrogen-like state. A state with no unpaired electron is spin-restricted. Each method has its own state of each charge, which is the lowest that it found, except that one with a spread carrier has to be 0.7 eV lower to count, and one with a carrier trapped elsewhere 0.5 eV. Charges that weren't tried can be lower, as the film itself can trap further carriers. A bond is any contact within 0.45 Å of the covalent radii's sum that no third atom bridges at over 80°. Formation energies have the Fermi level at the method's own valence edge, and exchange atoms with tetragonal In and ω-Ti. They leave out what the glass itself gained, where undoing the defect shows a gain. If the In held all the change, its formal valence would be the charge plus 4. An atom's spin or share is that in its Voronoi cell.", "charges_tried": ["0", "−1", "−2", "−3"], "site": "4 of 6", "place_angstrom": [4.72, 7.19, 5.14], "bonds_of_the_Ti_that_was_there_in_r2scan": "O at 1.80, O at 1.86, O at 1.95, O at 1.95, O at 2.12, O at 2.18 Å", "the_host_cells_atoms_by_number_of_bonds_in_r2scan": {"O": {"2": 16, "3": 46, "4": 10}, "Ti": {"4": 2, "5": 7, "6": 22, "7": 5}}, "structure_before_relaxing_made_from_the_r2scan_host": {"lattice_angstrom": [[10.589, 0.21, 0.247], [0.209, 10.843, 0.093], [0.248, 0.098, 10.787]], "positions_angstrom": {"O1": [4.36, 4.48, 0.69], "O2": [4.4, 3.55, 3.91], "O3": [6.6, 5.68, 9.8], "O4": [8.26, 1.69, 6.59], "O5": [0.23, 1.23, 9.55], "O6": [7.53, 3.65, 0.26], "O7": [5.27, 7.75, 9.95], "O8": [6.3, 8.4, 4.4], "O9": [2.71, 1.0, 9.96], "O10": [9.65, 1.86, 1.42], "O11": [5.15, 6.38, 3.42], "O12": [9.17, 4.1, 5.79], "O13": [9.73, 1.47, 4.36], "O14": [2.16, 7.64, 7.29], "O15": [6.7, 1.44, 4.33], "O16": [5.92, 8.26, 1.43], "O17": [1.65, 4.91, 0.65], "O18": [1.21, 3.0, 5.16], "O19": [9.97, 8.36, 7.82], "O20": [5.02, 11.01, 8.32], "O21": [1.53, 2.36, 2.55], "O22": [9.52, 4.67, 0.93], "O23": [6.15, 6.33, 6.13], "O24": [5.36, 10.74, 5.59], "O25": [3.48, 8.51, 4.7], "O26": [8.58, 3.46, 3.26], "O27": [1.55, 10.95, 1.4], "O28": [8.72, 2.81, 9.04], "O29": [8.7, 8.13, 2.75], "O30": [2.65, 4.91, 3.05], "O31": [4.94, 8.17, 7.07], "O32": [1.84, 6.01, 9.26], "O33": [10.25, 10.26, 3.14], "O34": [4.23, 5.68, 8.46], "O35": [10.91, 2.48, 7.53], "O36": [5.1, 2.55, 6.89], "O37": [10.17, 9.68, 0.49], "O38": [9.34, 7.13, 9.93], "O39": [0.26, 6.91, 0.8], "O40": [6.67, 3.71, 5.25], "O41": [6.74, 1.2, 0.63], "O42": [2.88, 9.31, 10.65], "O43": [2.73, 1.71, 7.47], "O44": [11.11, 8.79, 5.41], "O45": [5.82, 2.89, 9.52], "O46": [7.45, 5.16, 7.65], "O47": [3.3, 1.69, 4.91], "O48": [8.9, 10.67, 8.82], "O49": [8.42, 9.99, 5.31], "O50": [7.3, 6.3, 1.31], "O51": [4.2, 1.84, 1.37], "O52": [4.95, 10.31, 0.23], "O53": [2.67, 10.22, 6.71], "O54": [0.58, 3.67, 9.79], "O55": [10.02, 5.3, 8.28], "O56": [1.89, 4.13, 7.5], "O57": [6.98, 10.3, 2.7], "O58": [10.8, 6.26, 3.55], "O59": [3.26, 3.32, 9.47], "O60": [7.68, 5.84, 3.73], "O61": [0.97, 5.72, 5.89], "O62": [1.43, 8.18, 2.59], "O63": [10.82, 11.07, 6.74], "O64": [1.62, 10.93, 4.31], "O65": [6.15, 3.85, 2.23], "O66": [8.93, 6.74, 6.02], "O67": [0.88, 9.55, 8.85], "O68": [3.35, 6.85, 1.35], "O69": [7.35, 7.69, 8.48], "O70": [3.64, 5.91, 5.79], "O71": [7.95, 9.17, 10.67], "O72": [3.68, 9.83, 2.31], "Ti73": [6.67, 10.25, 0.93], "Ti74": [4.5, 4.93, 2.55], "Ti75": [3.33, 4.97, 10.17], "Ti76": [9.33, 1.34, 7.91], "Ti77": [10.54, 7.0, 5.12], "Ti78": [0.19, 1.1, 2.45], "Ti79": [3.29, 0.39, 0.86], "Ti80": [7.06, 7.41, 10.6], "Ti81": [7.59, 5.26, 5.56], "Ti82": [10.26, 8.7, 2.05], "Ti83": [9.67, 3.01, 10.75], "Ti84": [5.87, 6.61, 8.03], "Ti85": [2.47, 3.14, 3.86], "Ti86": [4.48, 9.92, 6.96], "Ti87": [1.69, 1.22, 5.97], "Ti88": [2.62, 5.83, 7.33], "Ti89": [1.63, 6.22, 1.99], "Ti90": [8.24, 2.57, 4.84], "Ti91": [4.11, 8.37, 0.59], "Ti92": [1.15, 9.03, 7.07], "Ti93": [7.24, 4.03, 9.18], "Ti94": [2.43, 9.41, 3.56], "Ti95": [5.74, 2.72, 0.76], "Ti96": [8.95, 6.79, 8.0], "Ti97": [1.48, 10.5, 10.35], "Ti98": [6.82, 10.24, 4.49], "Ti99": [10.8, 4.31, 6.84], "Ti100": [9.6, 9.2, 9.55], "Ti101": [10.9, 5.87, 10.48], "Ti102": [1.59, 2.42, 8.87], "Ti103": [5.2, 2.29, 5.07], "Ti104": [4.44, 1.93, 8.4], "Ti105": [7.01, 7.44, 2.92], "Ti106": [10.11, 10.49, 5.02], "Ti107": [7.96, 4.62, 2.05], "In108": [4.72, 7.19, 5.14]}}, "gap_in_hse06_ev": 4.23, "gap_in_r2scan_ev": 2.96, "levels": [{"charges": "0/−1", "above_valence_edge_in_hse06_ev": 1.23, "below_conduction_edge_in_hse06_ev": 3.01, "above_valence_edge_in_r2scan_ev": 0.49, "notes_on_hse06": ["Here the spin changes on the atoms beside the In, and hardly on the In itself."]}, {"charges": "−1/−2", "above_valence_edge_in_hse06_ev": 3.48, "below_conduction_edge_in_hse06_ev": 0.76, "above_valence_edge_in_r2scan_ev": 2.92, "notes_on_hse06": ["Here a carrier lies mainly on the film's atoms beyond the defect's first neighbours at charge −2, in a trap that the film has anyway or that the defect made."]}, {"charges": "−2/−3", "above_valence_edge_in_hse06_ev": 3.76, "below_conduction_edge_in_hse06_ev": 0.47, "above_valence_edge_in_r2scan_ev": 3.08, "notes_on_hse06": ["Here a carrier lies mainly on the film's atoms beyond the defect's first neighbours at charge −2 and −3, in a trap that the film has anyway or that the defect made."]}], "vertical_levels": [{"from_charge": "0", "to_charge": "−1", "above_valence_edge_in_hse06_ev": 2.9, "below_conduction_edge_in_hse06_ev": 1.33}], "states_in_hse06": [{"charge": "0", "unpaired_electrons": 1, "carriers": "on or beside the defect", "lowest_of_the_charges_tried_at_fermi_levels": "below 1.23 eV", "formation_energy_in_r2scan_ev": 6.53, "bonds_of_the_added_In": "O at 2.00, O at 2.07, O at 2.14, O at 2.18, O at 2.18, O at 2.32 Å", "atoms_with_most_spin": [{"atom": "O70", "spin": 0.91, "from_the_added_atom_angstrom": 2.2, "bonds": "Ti at 1.99, In at 2.18 Å"}], "other_minima": [{"uncorrected_energy_over_this_in_hse06_ev": 0.07, "unpaired_electrons": 1, "carriers": "some trapped elsewhere in the film"}, {"uncorrected_energy_over_this_in_hse06_ev": 0.42, "unpaired_electrons": 1}], "unpaired_electrons_tried_in_either_method": [1], "starts": {"HSE06": 4, "r²SCAN": 10}, "largest_force_ev_per_angstrom": 0.028, "relaxed_positions_of_atoms_that_moved_over_0.15_angstrom": {"O11": [5.21, 6.34, 3.22], "O24": [5.34, 10.5, 5.62], "O25": [3.19, 8.52, 4.56], "O31": [4.92, 8.19, 7.25], "O70": [3.57, 5.63, 5.86], "Ti88": [2.47, 5.83, 7.5], "Ti94": [2.37, 9.5, 3.42]}}, {"charge": "−1", "unpaired_electrons": 0, "lowest_of_the_charges_tried_at_fermi_levels": "above 1.23 eV and below 3.48 eV", "formation_energy_in_r2scan_ev": 7.02, "correction_included_in_hse06_ev": -0.01, "bonds_of_the_added_In": "O at 2.02, O at 2.07, O at 2.08, O at 2.17, O at 2.18, O at 2.39 Å", "unpaired_electrons_tried_in_either_method": [0], "starts": {"HSE06": 2, "r²SCAN": 8}, "largest_force_ev_per_angstrom": 0.025, "relaxed_positions_of_atoms_that_moved_over_0.15_angstrom": {"O11": [5.22, 6.33, 3.2], "O24": [5.34, 10.5, 5.62], "O25": [3.23, 8.55, 4.58], "O31": [4.91, 8.2, 7.27], "O57": [6.88, 10.4, 2.7], "O70": [3.56, 5.66, 5.86], "Ti94": [2.37, 9.49, 3.44], "Ti103": [5.2, 2.45, 5.05]}}, {"charge": "−2", "unpaired_electrons": 1, "carriers": "some trapped elsewhere in the film", "lowest_of_the_charges_tried_at_fermi_levels": "above 3.48 eV and below 3.76 eV", "formation_energy_in_r2scan_ev": 9.94, "correction_included_in_hse06_ev": 0.04, "bonds_of_the_added_In": "O at 2.02, O at 2.08, O at 2.08, O at 2.17, O at 2.17, O at 2.37 Å", "atoms_with_most_spin": [{"atom": "Ti87", "spin": 0.86, "from_the_added_atom_angstrom": 5.6, "bonds": "O at 2.01, O at 2.05, O at 2.08, O at 2.12, O at 2.14, O at 2.21, O at 2.25 Å"}], "unpaired_electrons_tried_in_either_method": [1], "starts": {"HSE06": 2, "r²SCAN": 12}, "largest_force_ev_per_angstrom": 0.011, "relaxed_positions_of_atoms_that_moved_over_0.15_angstrom": {"O11": [5.21, 6.37, 3.2], "O24": [5.32, 10.48, 5.62], "O25": [3.22, 8.54, 4.57], "O31": [4.91, 8.2, 7.28], "O47": [3.42, 1.78, 4.85], "O57": [6.86, 10.41, 2.69], "O70": [3.56, 5.69, 5.87], "Ti94": [2.37, 9.47, 3.41], "Ti103": [5.2, 2.46, 5.04]}}, {"charge": "−3", "unpaired_electrons": 2, "carriers": "some trapped elsewhere in the film", "lowest_of_the_charges_tried_at_fermi_levels": "above 3.76 eV", "formation_energy_in_r2scan_ev": 13.03, "correction_included_in_hse06_ev": 0.13, "bonds_of_the_added_In": "O at 2.01, O at 2.06, O at 2.08, O at 2.18, O at 2.18, O at 2.37 Å", "atoms_with_most_spin": [{"atom": "Ti87", "spin": 0.86, "from_the_added_atom_angstrom": 5.5, "bonds": "O at 2.00, O at 2.06, O at 2.08, O at 2.13, O at 2.13, O at 2.21, O at 2.25 Å"}, {"atom": "Ti93", "spin": 0.8, "from_the_added_atom_angstrom": 5.8, "bonds": "O at 1.94, O at 1.95, O at 1.95, O at 1.98, O at 2.08 Å"}], "other_minima": [{"uncorrected_energy_over_this_in_hse06_ev": 0.86, "unpaired_electrons": 0}], "unpaired_electrons_tried_in_either_method": [0, 2], "starts": {"HSE06": 2, "r²SCAN": 20}, "largest_force_ev_per_angstrom": 0.03, "relaxed_positions_of_atoms_that_moved_over_0.15_angstrom": {"O6": [7.56, 3.51, 0.33], "O11": [5.18, 6.38, 3.19], "O15": [6.62, 1.47, 4.46], "O24": [5.31, 10.49, 5.61], "O25": [3.19, 8.55, 4.56], "O31": [4.91, 8.21, 7.26], "O47": [3.42, 1.79, 4.87], "O57": [6.85, 10.41, 2.7], "O70": [3.53, 5.7, 5.85], "Ti94": [2.35, 9.48, 3.39], "Ti103": [5.2, 2.47, 5.07]}}]}